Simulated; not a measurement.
{"formula": "SrLa2Fe2O7", "space_group": "I4mm", "property": "magnetic ground state among collinear orders", "method": {"name": "r²SCAN+U (U = 2.5 eV on Fe)", "program": "dft", "known_error": "On oxides and halides with a U in our tests, it told rightly whether a magnet has a net moment or is an antiferromagnet in 158 of 184, missed measured ordered moments by 0.3 μB on average, and gave an order to 10 of 11 that really have none. Its competing phases and elements may have used one too. Put on one zero, their energies agreed within 0.13 meV per atom in nine of ten, but about one magnetic run in fifty ended in another state."}, "notes": ["The moments are spins alone, and a site's is that within a sphere whose radius is about 0.4 of its atom's shortest bond.", "A label such as Fe1 counts that element's sites, in the structure's order.", "In our tests on oxides, the gap in r²SCAN with a U missed measured ones by 0.5 eV on average, and was about as often too wide as too narrow."], "caution": "Some of these results are doubtful; see the notes after them.", "values": {"magnetic_order": "antiferromagnetic", "kind_of_order_is_decided_in_this_method": true, "net_moment_μB_per_formula_unit": 0.0, "site_moments_μB": {"Fe1": [3.87, -3.87], "Fe2": [3.86, -3.86], "O1": [0.1, -0.1], "O2": [0.03, -0.03], "O3": [0.08, -0.08]}, "list_of_orders": [{"order": "the ground state's order (spins opposed in all of the Fe1–Fe1 pairs at 3.92 Å, all of the Fe2–Fe2 pairs at 3.92 Å and all of the Fe1–Fe2 pairs at 4.05 Å)", "energy_meV_per_magnetic_atom": -271}, {"order": "spins opposed in all of the Fe1–Fe1 pairs at 3.92 Å, all of the Fe2–Fe2 pairs at 3.92 Å and none of the Fe1–Fe2 pairs at 4.05 Å", "energy_meV_per_magnetic_atom": -225}, {"order": "spins opposed in all of the Fe1–Fe1 pairs at 3.92 Å, half of the Fe2–Fe2 pairs at 3.92 Å and half of the Fe1–Fe2 pairs at 4.05 Å", "energy_meV_per_magnetic_atom": -196}, {"order": "parallel spins", "energy_meV_per_magnetic_atom": 0}]}, "structure": {"cell": {"a": 3.905, "c": 20.406}, "sites": [["Sr", "2a", 0, 0, 0], ["La", "2a", 0, 0, 0.177], ["La", "2a", 0, 0, 0.3654], ["Fe", "2a", 0, 0, 0.5821], ["Fe", "2a", 0, 0, 0.7787], ["O", "2a", 0, 0, 0.4805], ["O", "2a", 0, 0, 0.683], ["O", "2a", 0, 0, 0.882], ["O", "4b", 0, 0.5, 0.0903], ["O", "4b", 0, 0.5, 0.2815]], "relaxed_in": "r²SCAN+U (U = 2.5 eV on Fe)", "starting_structure": "a calculated one from the Materials Project"}, "ground_state": {"method": "r²SCAN+U", "program": "dft", "energy_above_hull_meV_per_atom": 31}, "notes_on_the_results": {"notes": ["By their coarse meshes of k-points, the list's energies can be several meV off.", "Spins are opposed in all of the Fe1–Fe1 pairs at 3.90 Å and in all of the Fe2–Fe2 pairs at 3.90 Å. The pairs that O bridges at over 140° are Fe–O–Fe at 3.90 Å (170 to 177°) and 4.01 Å (180°), all opposed.", "This is the lowest state found from 11 collinear starts. The list's distances and energies, per Fe, are from rougher runs with fewer k-points, on the structure relaxed from parallel spins. With the two compared states relaxed and with the full k-points, this state lies 276 meV per Fe below parallel spins. The list leaves out further states, from −172 up."]}}